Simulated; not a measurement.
{"material": "amorphous Hf₉₃Zr₇ oxide", "family": "amorphous high-κ oxides", "design": {"base": "Hf", "second": "Zr", "second_percent": 7, "third": null, "third_percent": 0, "fourth": null, "fourth_percent": 0, "nitrogen": 0}, "nominal_atomic_percent": {"Hf": 31.0, "O": 66.67, "Zr": 2.33}, "method": "One cell of this glass, which learned potentials quenched from the melt and DFT then relaxed. One cell's values scatter about the glass's. Springs kept the hot anions from pairing. So fast a quench leaves more disorder than a real glass has, and the composition may really crystallise or unmix. VASP then calculated the cells in r²SCAN+rVV10 at one k-point, without spin. A learned potential proposes how the ions follow a strain or a field, and directions in which it slides are pinned. That can leave one cell's modulus a fifth too high. The moduli are Voigt's averages, an upper bound. Neighbours are counted within 1.32 times the cation's usual distance to its three nearest anions, and their means are over the cations. The mean bond length averages each kind of bond's median. The formation energy is from the elements' crystals and molecules, with no correction. The electrons' responses are plain r²SCAN's. The spectrum is of independent electrons on a finer mesh, with the empty bands raised by HSE06's shift. Tauc's line is fitted where α is 30,000 to 200,000 per cm, and no gap is given where it ends well below the cells' lowest transitions. The index is at 633 nm, from ε∞ in a finite field, with that spectrum's dispersion.", "check_against_measurements": {"summary": "Against measurements on dense films and bulk glasses of oxides and oxynitrides, this method's mean error, and its root-mean-square error in a change, were: density 1% low and 5% (45 cases); Young's modulus 18% low and 21% (29 cases); index 1% high and 3% (34 cases); dielectric constant κ 3% low and 37% (76 cases); Tauc gap 13% low and 23% (31 cases, and 1 with no value). Over amorphous materials of all sorts, they were 1% high and 2% for 50 bond lengths, and 1% high and 13% for 53 coordination numbers. No formation energy or thermal conductivity was compared.", "properties": {"density": {"bar": "met", "least_change_taken_as_resolved": "12%"}, "Young's modulus": {"bar": "missed, with an error in a change of 21% (23% among films), against a bar of 11% and 64% for predicting no change", "least_change_taken_as_resolved": "26%"}, "refractive index": {"bar": "missed, with an error in a change of 4.1% among films, against a bar of 3.5% and 19% for predicting no change", "least_change_taken_as_resolved": "7%"}, "dielectric constant κ": {"bar": "missed, with an error in a change of 37% (45% among films), against a bar of 15% and 90% for predicting no change", "least_change_taken_as_resolved": "57%"}, "Tauc gap": {"bar": "missed, with an error in a change of 23%, against a bar of 9% and 39% for predicting no change", "least_change_taken_as_resolved": "26%"}, "mean bond length": {"bar": "missed, with an error in a change of 2.7% among films, against a bar of 2% and 22% for predicting no change", "least_change_taken_as_resolved": "4%"}, "mean coordination number": {"bar": "missed, with an error in a change of 13% (15% among films), against a bar of 10% and 69% for predicting no change", "least_change_taken_as_resolved": "17%"}}}, "atoms_in_the_cell": {"Hf": 31, "O": 68, "Zr": 3}, "density_g_per_cm3": 8.937, "youngs_modulus_gpa": 144.204, "mean_coordination": 6.265, "mean_bond_length_angstrom": 2.108, "formation_energy_ev_per_atom": -3.7, "static_dielectric_constant": 19.365, "refractive_index": 2.088, "tauc_gap_ev": 5.327, "bulk_modulus_gpa": 131.426, "shear_modulus_gpa": 54.742, "electronic_dielectric_constant": 4.229, "hse06_gap_between_levels_at_gamma_ev": 5.249, "failures": [], "structure_from_the_learned_potential": {"cubic_cell_side_angstrom": 10.884, "positions_angstrom": {"Hf": [[4.563, 10.705, 5.879], [8.699, 5.674, 7.159], [6.263, 2.929, 1.582], [6.496, 7.508, 9.553], [1.745, 1.953, 6.925], [9.269, 2.493, 6.567], [0.555, 1.18, 3.666], [3.607, 3.004, 4.05], [4.198, 7.375, 6.28], [7.657, 0.859, 4.264], [6.51, 9.311, 1.584], [7.026, 8.001, 4.619], [9.082, 1.093, 1.277], [9.195, 9.126, 10.387], [4.361, 9.982, 9.223], [2.531, 9.0, 3.424], [10.204, 6.767, 2.91], [2.173, 5.87, 3.239], [0.166, 0.722, 9.666], [0.062, 4.255, 8.687], [1.448, 5.742, 6.232], [5.091, 6.134, 2.042], [1.474, 9.004, 7.896], [3.412, 2.804, 9.846], [7.708, 10.507, 7.497], [9.908, 9.581, 5.043], [0.556, 3.468, 0.805], [1.279, 8.415, 0.466], [3.365, 6.592, 9.559], [6.748, 4.63, 4.869], [4.829, 3.998, 7.377]], "O": [[5.097, 10.632, 1.629], [2.284, 1.861, 2.851], [6.718, 4.74, 7.006], [9.363, 10.756, 8.966], [10.833, 2.21, 8.1], [7.703, 1.924, 2.577], [5.599, 2.965, 9.019], [1.632, 3.92, 9.947], [2.789, 8.773, 9.746], [6.371, 7.569, 2.654], [5.077, 3.514, 5.363], [7.779, 8.907, 8.845], [10.274, 4.809, 10.601], [3.903, 10.158, 4.11], [3.613, 7.33, 2.597], [0.275, 8.939, 9.549], [7.854, 1.661, 7.833], [7.995, 6.255, 9.056], [7.335, 1.705, 0.178], [8.838, 5.568, 2.211], [5.523, 8.826, 5.707], [3.388, 9.488, 7.136], [1.105, 7.714, 2.504], [2.062, 6.656, 0.117], [7.053, 9.908, 3.525], [9.811, 4.334, 6.155], [0.808, 4.986, 2.099], [0.353, 6.198, 4.534], [8.173, 9.001, 6.081], [10.545, 2.282, 2.225], [5.544, 6.431, 4.92], [5.626, 9.155, 10.481], [2.236, 7.088, 7.747], [0.257, 1.964, 5.44], [7.22, 4.32, 0.21], [3.496, 2.378, 7.837], [9.961, 2.217, 10.625], [0.159, 8.867, 6.473], [6.315, 4.579, 2.835], [3.885, 4.741, 9.127], [7.881, 2.85, 5.065], [9.559, 0.25, 3.41], [10.689, 6.046, 7.755], [4.902, 7.472, 8.306], [1.497, 3.991, 7.223], [8.151, 10.184, 0.895], [6.337, 0.618, 5.702], [5.71, 10.557, 7.892], [4.438, 2.791, 0.664], [2.597, 7.376, 4.991], [3.69, 5.465, 6.618], [3.877, 0.711, 10.162], [5.045, 6.509, 0.045], [4.96, 2.022, 2.944], [3.712, 4.685, 2.634], [3.092, 1.456, 5.457], [2.235, 4.443, 4.711], [8.049, 6.24, 5.295], [7.667, 7.704, 0.351], [10.178, 7.632, 0.707], [8.909, 3.929, 8.388], [0.949, 10.123, 4.176], [10.559, 10.579, 0.499], [9.024, 0.439, 5.89], [1.526, 0.246, 8.142], [9.169, 8.208, 3.776], [1.781, 1.768, 0.121], [2.364, 9.891, 1.577]], "Zr": [[8.634, 5.794, 0.286], [3.567, 0.89, 1.434], [7.464, 2.855, 9.451]]}}, "structure_relaxed_by_dft": {"cubic_cell_side_angstrom": 10.861, "positions_angstrom": {"Hf": [[4.546, 10.695, 5.873], [8.688, 5.674, 7.145], [6.253, 2.915, 1.567], [6.461, 7.481, 9.546], [1.742, 1.947, 6.909], [9.264, 2.486, 6.549], [0.564, 1.185, 3.658], [3.601, 3.006, 4.031], [4.186, 7.365, 6.272], [7.636, 0.869, 4.25], [6.507, 9.283, 1.584], [7.011, 7.981, 4.609], [9.07, 1.085, 1.278], [9.162, 9.104, 10.353], [4.342, 9.95, 9.199], [2.522, 8.978, 3.438], [10.182, 6.725, 2.901], [2.169, 5.869, 3.232], [0.179, 0.72, 9.652], [0.069, 4.245, 8.677], [1.442, 5.719, 6.22], [5.073, 6.117, 2.029], [1.462, 8.98, 7.882], [3.421, 2.786, 9.82], [7.686, 10.485, 7.483], [9.875, 9.56, 5.013], [0.557, 3.462, 0.808], [1.272, 8.41, 0.468], [3.334, 6.561, 9.535], [6.741, 4.615, 4.844], [4.835, 3.987, 7.358]], "O": [[5.126, 10.632, 1.619], [2.273, 1.888, 2.828], [6.717, 4.737, 6.994], [9.334, 10.73, 8.949], [10.82, 2.2, 8.092], [7.7, 1.939, 2.571], [5.59, 2.952, 9.009], [1.652, 3.933, 9.942], [2.766, 8.745, 9.733], [6.353, 7.538, 2.652], [5.069, 3.504, 5.351], [7.73, 8.895, 8.828], [10.248, 4.781, 10.587], [3.896, 10.156, 4.085], [3.606, 7.318, 2.586], [0.26, 8.921, 9.528], [7.843, 1.658, 7.813], [7.999, 6.264, 9.037], [7.321, 1.697, 0.178], [8.801, 5.534, 2.21], [5.499, 8.822, 5.679], [3.371, 9.465, 7.118], [1.097, 7.703, 2.499], [2.045, 6.636, 0.131], [7.053, 9.88, 3.522], [9.835, 4.331, 6.163], [0.782, 4.984, 2.111], [0.356, 6.187, 4.53], [8.154, 8.968, 6.079], [10.526, 2.275, 2.218], [5.543, 6.416, 4.923], [5.604, 9.131, 10.463], [2.232, 7.07, 7.723], [0.248, 1.96, 5.433], [7.194, 4.317, 0.206], [3.505, 2.358, 7.802], [9.932, 2.214, 10.599], [0.163, 8.855, 6.444], [6.291, 4.566, 2.828], [3.887, 4.719, 9.099], [7.876, 2.853, 5.053], [9.538, 0.255, 3.403], [10.682, 6.039, 7.754], [4.875, 7.48, 8.293], [1.506, 3.974, 7.218], [8.133, 10.165, 0.883], [6.321, 0.628, 5.695], [5.683, 10.542, 7.868], [4.418, 2.791, 0.671], [2.592, 7.376, 4.973], [3.688, 5.454, 6.606], [3.867, 0.701, 10.155], [5.012, 6.5, 0.038], [4.959, 2.011, 2.946], [3.696, 4.673, 2.621], [3.063, 1.452, 5.423], [2.24, 4.437, 4.707], [8.05, 6.208, 5.264], [7.636, 7.694, 0.357], [10.143, 7.598, 0.696], [8.897, 3.929, 8.362], [0.942, 10.106, 4.165], [10.546, 10.543, 0.506], [8.994, 0.431, 5.875], [1.532, 0.236, 8.125], [9.144, 8.178, 3.764], [1.75, 1.748, 0.086], [2.373, 9.867, 1.577]], "Zr": [[8.62, 5.791, 0.289], [3.562, 0.868, 1.438], [7.464, 2.85, 9.429]]}}, "run_times": ["melt and quench on the learned potential PET-MAD-S 1.6, 6 runs (99 to 102 atoms): 4,427 to 6,131 s each on 4 vCPUs (AMD EPYC).", "r²SCAN+rVV10 relaxation in VASP, 6 runs (99 to 102 atoms): 251 to 1,139 s each on 16 vCPUs (AMD EPYC, Intel Xeon).", "r²SCAN response to a field in VASP, 4 runs (99 to 102 atoms): 1,539 to 1,996 s each on 16 vCPUs (AMD EPYC, Intel Xeon).", "r²SCAN+rVV10 force constants in VASP, 4 runs (99 to 102 atoms): 534 to 603 s each on 16 vCPUs (AMD EPYC, Intel Xeon).", "r²SCAN+rVV10 elastic constants in VASP, 6 runs (99 to 102 atoms): 820 to 1,295 s each on 16 vCPUs (AMD EPYC, Intel Xeon).", "HSE06 levels in VASP, 4 runs (99 to 102 atoms): 173 to 233 s each on 16 vCPUs (AMD EPYC, Intel Xeon).", "r²SCAN optical spectrum in VASP, 4 runs (99 to 102 atoms): 512 to 530 s each on 16 vCPUs (AMD EPYC, Intel Xeon)."]}